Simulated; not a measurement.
{"formula": "FrPaS3", "space_group": "Pm-3m", "property": "spin–orbit splittings at the band edges", "method": {"name": "r²SCAN with spin–orbit coupling", "program": "dft", "known_error": "In our tests on 11 semiconductors with no atom heavier than tellurium, r²SCAN's split-off energies were typically 5% under the measured ones (in Carrier and Wei, arXiv:cond-mat/0403409), while its gaps are usually too narrow, and its spin splittings have had only one test against measurement (Sakano et al., arXiv:1205.3005)."}, "notes": ["The bands, and so the gap, were made self-consistent with spin–orbit coupling, with no atom moved.", "The crystal has an inversion, which with time reversal keeps every level twofold, so no band's spins are split.", "The remaining notes are on the crystal's structure and ground state.", "Nearly all the compounds of Fr from which the hull is built are copies of like elements' compounds, so a missing competing phase is likelier than usual.", "Few compounds of Pa have been made, so a missing competing phase is likelier than usual.", "The gap in r²SCAN+rVV10 is typically 20 to 30% too narrow, by our tests.", "With spin–orbit coupling a gap in r²SCAN+rVV10 is usually too narrow, so it needn't be nearer the real one than the gap without."], "values": {"r²SCAN_gap_without_the_coupling_eV": 1.46, "r²SCAN_gap_with_the_coupling_eV": 1.17, "valence_top_at": "R", "conduction_bottom_at": "R", "valence_split_off_energy_eV": 0.045, "valence_spin_splitting_meV": 0, "valence_spin_splitting_coefficient_α_eV_Å": 0, "conduction_spin_splitting_meV": 0, "conduction_spin_splitting_coefficient_α_eV_Å": 0}, "structure": {"cell": {"a": 5.285}, "sites": [["Fr", "1a", 0, 0, 0], ["Pa", "1b", 0.5, 0.5, 0.5], ["S", "3c", 0, 0.5, 0.5]], "relaxed_in": "r²SCAN+rVV10", "starting_structure": "a guess, made by putting other elements into another crystal's structure, with its cell estimated from like compounds, by learned potentials and a fit to DFT's volumes"}, "ground_state": {"method": "r²SCAN+rVV10", "program": "dft", "energy_above_hull_meV_per_atom": 0, "magnetic_order": "none"}, "notes_on_the_results": {"notes": ["Without the coupling, the valence edge at R is a threefold level. With it, the edge there is fourfold, counting spins, and a twofold level lies 45 meV lower, which is the split-off energy.", "Without the coupling, the conduction edge at R is a threefold level. With it, the second pair of levels there lies under 1 meV higher than the first, and the third 47 meV higher. The closest fit to one threefold level has a split-off energy of 47 meV, with the reverse of the coupling's sign in p orbitals. That doesn't count as a value, since without the coupling another level lies only 61 meV beyond it, and may be among those pairs."]}, "run_times": {"this_property": ["r²SCAN single point, 2 runs (5 atoms): 6 s (54 k-points) and 10 s (256 k-points) on 4 vCPUs (Intel Xeon).", "r²SCAN single point with band energies, 2 runs (5 atoms, 54 k-points): 7 s (bands at 9 k-points) and 9 s (bands at 36 k-points) on 4 vCPUs (Intel Xeon).", "r²SCAN+SOC single point with band energies (5 atoms, 54 k-points, with a search for the band edges over many further k-points): 16 s on 16 vCPUs (Intel Xeon).", "Together these used 6.4 vCPU-minutes."]}}